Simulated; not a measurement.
{"formula": "HfCr2Pt9", "space_group": "P4/mmm", "property": "plasma frequency and Fermi velocity", "method": {"name": "r²SCAN", "program": "The DFT code and BoltzTraP2 26.3.1", "known_error": "In our tests on 28 metals, its plasma frequencies missed the measured ones by 13% in the median and were mostly too high, most of all in the magnets Fe and FeSn, at 1.7 and 2.6 times the measured."}, "notes": ["BoltzTraP2 interpolated the bands from 4800 irreducible k-points. The sums over the Fermi surface are at 300 K, without spin–orbit coupling. The plasma frequency is Drude's, unscreened. All electrons are taken to have one mean free path λ, which isn't calculated. Correlations that make electrons heavier are left out.", "These are the figures of the magnetic order that is given, and can change much with that order.", "The remaining notes are on the crystal's structure and ground state.", "r²SCAN puts the magnetic metals Cr, Fe and Co too low in energy beside many of their compounds, so one that has been made can seem unstable, most of all where that element is among its competing phases.", "r²SCAN can give a metal moments that are too large, or that the real one lacks, and can choose the wrong order."], "caution": "The crystal's structure or ground state is in some doubt; see the notes after the results.", "structure": {"cell": {"a": 3.94, "c": 11.798}, "sites": [["Hf", "1a", 0, 0, 0], ["Cr", "2g", 0, 0, 0.3411], ["Pt", "1c", 0.5, 0.5, 0], ["Pt", "2e", 0, 0.5, 0.5], ["Pt", "2h", 0.5, 0.5, 0.335], ["Pt", "4i", 0, 0.5, 0.1704]], "relaxed_in": "r²SCAN", "starting_structure": "a guess, made by putting other elements into another crystal's structure, and relaxing or resizing it with learned potentials"}, "values": {"plasma_frequency_eV": 4.1, "rms_fermi_velocity_1e5_m_per_s": 3.16, "resistivity_times_mean_free_path_1e-16_ohm_m2": 11.3, "lowest_plasma_frequency_eV": 3.43, "highest_plasma_frequency_eV": 4.39, "resistivity_times_mean_free_path_along_best_axis_1e-16_ohm_m2": 9.73, "resistivity_times_mean_free_path_along_worst_axis_1e-16_ohm_m2": 16.8, "spin_polarisation_of_current_percent": 3}, "ground_state": {"method": "r²SCAN", "program": "dft", "energy_above_hull_meV_per_atom": 1, "magnetic_order": "ferromagnetic", "kind_of_order_is_decided_in_this_method": false}, "notes_on_the_results": {"notes": ["The plasma frequency is 4.39 eV in the ab plane and 3.43 along c, with a root mean square of 4.10.", "The resistivity times λ is 9.73 × 10⁻¹⁶ Ω m² in the ab plane and 16.8 along c, with a harmonic mean of 11.3.", "The mean plasma frequency is 2.94 eV for the majority spin and 2.86 eV for the minority spin, which add in squares. In these sums the two spins have 0.71 and 0.27 states per eV and atom, with root-mean-square velocities of 2.67 and 4.20 × 10⁵ m/s. With one relaxation time, the current's spin polarisation is 3%, in favour of the majority spin.", "The remaining notes are on the crystal's structure and ground state.", "The magnetic order is undecided, since the lowest states are too close to rank with confidence."]}, "run_times": {"this_property": ["r²SCAN single point with band energies, 28 runs (12 atoms, 1,024 k-points, spin-polarised): from 35 s (bands at 56 k-points) to 97 s (bands at 320 k-points) on 16 vCPUs, summing to 26 min.", "BoltzTraP2, band interpolation and Boltzmann transport, 5 runs (12 atoms, 23 bands): from 7 s (56 irreducible k-points) to 36 s (1,800 irreducible k-points) on 4 vCPUs (Intel Xeon), summing to 80 s.", "BoltzTraP2, band interpolation and Boltzmann transport (12 atoms, 23 bands, 4,800 irreducible k-points): 2.0 min on 32 vCPUs (Intel Xeon).", "Together these used 8.1 vCPU-hours."]}}